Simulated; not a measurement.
{"formula": "K3CaZn2F9", "space_group": "P-3m1", "property": "effective masses", "method": {"name": "r²SCAN without spin–orbit coupling or phonons, as the bare bands' conductivity masses, averaged over each edge's carriers at 300 K", "program": "The DFT code and BoltzTraP2 26.3.1", "known_error": "We have no test on bands as narrow as its holes', whose masses depend strongly on the functional, and whose real carriers often hop as small polarons, while in our tests the electrons' masses of 12 semiconductors were 8% off HSE06's."}, "notes": ["A carrier's mass is the harmonic mean over directions.", "The distance to the next band is the least at one k-point, among the states within 0.1 eV of the edge.", "The remaining notes are on the crystal's structure and ground state.", "The gap of a halide in r²SCAN is typically 25 to 35% too narrow, by our tests."], "structure": {"cell": {"a": 5.872, "c": 7.26}, "sites": [["K", "1a", 0, 0, 0], ["K", "2d", "1/3", "2/3", 0.3183], ["Ca", "1b", 0, 0, 0.5], ["Zn", "2d", "1/3", "2/3", 0.8419], ["F", "3e", 0.5, 0, 0], ["F", "6i", 0.1733, 0.8267, 0.6808]], "relaxed_in": "r²SCAN", "starting_structure": "a calculated one from the Alexandria database"}, "values": {"electron_mass_mₑ": 0.54, "electron_masses_by_direction_mₑ": {"in the ab plane": 0.52, "along c": 0.58}, "electron_density_of_states_mass_mₑ": 0.53, "effective_density_of_conduction_states_at_300_K_per_cm3": 9.8e+18, "conduction_bottom_at": "Γ", "distance_to_the_next_conduction_band_eV": 2.84, "hole_mass_mₑ": 3.3, "hole_masses_by_direction_mₑ": {"in the ab plane": 3.1, "along c": 3.8}, "hole_density_of_states_mass_mₑ": 14, "effective_density_of_valence_states_at_300_K_per_cm3": 1.3e+21, "valence_top_at": "L", "distance_to_the_next_valence_band_eV": 0.0}, "ground_state": {"method": "r²SCAN", "program": "dft", "energy_above_hull_meV_per_atom": 16, "magnetic_order": "none"}, "notes_on_the_results": {"notes": ["The valence band comes within 0.02 eV of its top at Γ too."]}, "run_times": {"this_property": ["r²SCAN single point with band energies, 2 runs (15 atoms, 4×4×4 k-mesh, bands at 38 k-points): 19 s each on 4 vCPUs (Intel Xeon).", "r²SCAN single point with band energies, 4 runs (15 atoms, 4×4×4 k-mesh): from 8 s (bands at 224 k-points) to 25 s (bands at 320 k-points) on 16 vCPUs (Intel Xeon), summing to 57 s.", "BoltzTraP2, band interpolation and Boltzmann transport (15 atoms, 3 bands, 520 irreducible k-points): 12 s on 4 vCPUs (AMD EPYC).", "Together these used 19 vCPU-minutes."]}}